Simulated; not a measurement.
{"formula": "Ba2GdCu3O7", "space_group": "Pmmm", "property": "Mössbauer parameters", "of": {"nucleus": "155Gd"}, "method": {"name": "r²SCAN", "program": "dft", "known_error": "In our tests its isomer shifts missed 17 measured ones by 0.02 mm/s on average, of a range of 0.7."}, "notes": ["The parameters are for atoms at rest. Velocities are for the γ ray of 86.5 keV. The coupling is eQVzz, for the ground level's tabulated quadrupole moment Q of +1270 mb (Stone, IAEA, INDC(NDS)-0833, 2021).", "The isomer shift is against a source in SmPd₃, from the density at the nucleus by a straight line that is fitted to the measured shifts of 17 sites. Thirteen of those sites are in closely related silicides, and none is in an oxide. In our tests on three metals, Vzz was 0.4 to 1.6 times the measured one.", "Spin–orbit coupling is left out, which can move the gradients at and beside Gd. In our tests it moved some heavy elements' by next to nothing, and Bi's in Bi₂Se₃ by over half.", "The gradients are those of the magnetic state, whose order, uneven filling of the orbitals or slight distortion can give a site a gradient or an asymmetry that the structure's symmetry forbids.", "The remaining notes are on the crystal's structure and ground state.", "Without a U, r²SCAN can turn an insulating oxide or halide with moments into a metal.", "r²SCAN can give a metal moments that are too large, or that the real one lacks, and can choose the wrong order."], "values": {"sites": {"Gd": {"isomer_shift_mm_per_s": 0.54, "quadrupole_coupling_mm_per_s": -2.85, "Vzz_1e21_V_per_m2": -6.48, "asymmetry": 0.51, "Vzz_axis": "along c"}}}, "structure": {"cell": {"a": 3.838, "b": 3.88, "c": 11.662}, "sites": [["Ba", "2q", 0, 0, 0.3187], ["Gd", "1a", 0, 0, 0], ["Cu", "1h", 0.5, 0.5, 0.5], ["Cu", "2t", 0.5, 0.5, 0.1479], ["O", "1d", 0.5, 0, 0.5], ["O", "2r", 0, 0.5, 0.1254], ["O", "2s", 0.5, 0, 0.1253], ["O", "2t", 0.5, 0.5, 0.3416]], "relaxed_in": "r²SCAN", "starting_structure": "a calculated one from the Materials Project"}, "ground_state": {"method": "r²SCAN", "program": "dft", "energy_above_hull_meV_per_atom": 6, "magnetic_order": "antiferromagnetic"}, "notes_on_the_results": {"notes": ["No hyperfine field is given, since in our tests at Eu and Gd its contact part was 3 to 8 times the whole measured field."]}, "run_times": {"this_property": ["r²SCAN single point with electric field gradients, 2 runs (26 atoms, spin-polarised): 1.7 min (144 k-points) and 2.9 min (384 k-points) on 16 vCPUs (AMD EPYC)."]}}